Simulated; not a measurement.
{"formula": "GaAs", "space_group": "F-43m", "property": "the optical frequencies, with the atoms that move in each", "method": {"name": "lattice dynamics at Γ, starting from the crystal as relaxed in optB88-vdW", "program": "VASP 6.6.1", "run_in": "optB88-vdW", "as_run": ["VASP calculated the vibrations at Γ from displacements in optB88-vdW, for the relaxed crystal."], "in_general": "The harmonic frequencies at the zone centre of the primitive cell are calculated in the ground state's own method and magnetic order, for a metal or an insulator. They leave out the longitudinal shift, anharmonicity and the rest of the zone, so they can't show that a crystal is stable. Against 15 or more crystals' measurements, r²SCAN's and HSE06's highest frequency was typically 2 or 3% off, more if soft. Our DFT code gives the force constants, or VASP the forces on displaced atoms, from which our own scripts take them. The scripts impose the crystal's symmetry and the acoustic sum rule, and find the modes."}, "notes": ["VASP calculated the vibrations at Γ from displacements in optB88-vdW, for the relaxed crystal."], "structure": {"cell": {"a": 5.735}, "sites": [["Ga", "4a", 0, 0, 0], ["As", "4c", 0.25, 0.25, 0.25]], "relaxed_in": "optB88-vdW", "starting_structure": "a measured one from the Crystallography Open Database"}, "values": {"lowest_optical_vibration_at_Γ_in_cm⁻¹": 252, "highest_vibration_at_Γ_without_the_longitudinal_shift_in_cm⁻¹": 252}, "notes_on_the_results": {"notes": ["Optical vibrations at Γ in cm⁻¹: 252 (×3). Its kinetic energy is 52% Ga and 48% As. In a polar crystal these are the transverse frequencies.", "Each element's frequency in cm⁻¹, if one of its atoms moved in every primitive cell, all in step, with the other atoms held, as a root mean square over sites and directions: Ga 181 and As 175. The root mean square of all the frequencies at Γ, with the three acoustic ones as zero, is 178 cm⁻¹."]}, "run_times": {"this_calculation": ["VASP, optB88-vdW forces in one displaced cell for Γ phonons, 2 runs (2 atoms, 16×16×16 k-mesh): 4.1 to 4.2 min each on 16 vCPUs (AMD EPYC)."]}}